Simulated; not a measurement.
{"formula": "LiMgHgBi", "space_group": "F-43m", "property": "effective masses", "method": {"name": "r²SCAN without spin–orbit coupling or phonons, as the bare bands' conductivity masses, averaged over each edge's carriers at 300 K", "program": "The DFT code and BoltzTraP2 26.3.1", "known_error": "In our tests on two lead chalcogenides, of whose gaps spin–orbit coupling takes much, masses without it were about four times the measured ones or more."}, "notes": ["The distance to the next band is the least at one k-point, among the states within 0.1 eV of the edge.", "Coordinates of k are in the reciprocal axes of the conventional cell.", "The remaining notes are on the crystal's structure and ground state.", "Without spin–orbit coupling, the gap in r²SCAN of a compound of Pb, Bi or Po can be far wider than the real one, as it is in PbTe and Bi₂Te₃.", "With spin–orbit coupling a gap in r²SCAN is usually too narrow, so it needn't be nearer the real one than the gap without."], "caution": "Some of these results are doubtful; see the notes after them.", "structure": {"cell": {"a": 7.153}, "sites": [["Li", "4a", 0, 0, 0], ["Mg", "4b", 0.5, 0.5, 0.5], ["Hg", "4c", 0.25, 0.25, 0.25], ["Bi", "4d", 0.75, 0.75, 0.75]], "relaxed_in": "r²SCAN", "starting_structure": "a calculated one from the Alexandria database"}, "values": {"electron_mass_mₑ": 0.14, "electron_density_of_states_mass_mₑ": 1.8, "effective_density_of_conduction_states_at_300_K_per_cm3": 5.9e+19, "conduction_bottom_at": "near k = (0.39, 0.39, 0)", "distance_to_the_next_conduction_band_eV": 0.78, "hole_mass_mₑ": 0.1, "hole_density_of_states_mass_mₑ": 0.6, "effective_density_of_valence_states_at_300_K_per_cm3": 1.2e+19, "valence_top_at": "near k = (0.39, 0.39, 0)", "distance_to_the_next_valence_band_eV": 0.87}, "ground_state": {"method": "r²SCAN", "program": "dft", "energy_above_hull_meV_per_atom": 70, "magnetic_order": "none"}, "notes_on_the_results": {"notes": ["Spin–orbit coupling, which is left out, takes much of HSE06's gap, so the real masses may be far from these, and even several times lighter.", "With spin–orbit coupling HSE06 leaves little or no gap, so the real crystal may be a semimetal without these band edges."]}, "run_times": {"this_property": ["r²SCAN single point with band energies, 7 runs (4 atoms, 6×6×6 k-mesh): from 5 s (bands at 1 k-point) to 19 s (bands at 320 k-points) on 4 vCPUs (AMD EPYC), summing to 81 s.", "BoltzTraP2, band interpolation and Boltzmann transport (4 atoms, 2 bands, 627 irreducible k-points): 22 s on 4 vCPUs (AMD EPYC).", "Together these used 6.9 vCPU-minutes."]}}